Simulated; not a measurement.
{"formula": "In", "space_group": "I4/mmm", "property": "relaxed structure and ground state", "method": {"name": "PBE0", "program": "dft", "in_general": "The crystal is relaxed with density functional theory in a plane-wave PAW code, using PBE0, a hybrid functional with a quarter of exact exchange, with spin. DFT starts from a learned potential's guess (PET-MAD or PET-OMat) where that lies near the starting structure, and from the starting structure too where the guess goes far. A few collinear magnetic orders are tried wherever a moment survives, and the relaxation keeps the starting symmetry unless such an order lowers it. All this is at 0 K, for perfectly ordered crystals, without zero-point energy, spin–orbit coupling, a Hubbard U or long-range dispersion forces. Here r²SCAN relaxes each crystal first and searches its magnetic orders. PBE0 then relaxes it again on a coarser k-mesh, and its energy is corrected to the usual mesh by the change that r²SCAN shows between the two. In HSE06, where we tested it, that leaves an error of about 2 meV per atom in an insulator, and up to 20 in a metal. Where both functionals give a crystal no moments and a gap of over 0.15 eV, and r²SCAN shows that the coarser mesh displaces its structure, that is corrected in the same way."}, "notes": ["PBE0 began from r²SCAN's result, and ran on a coarser k-mesh. Its energy is corrected to the usual mesh by the change that r²SCAN shows between the two, which in a metal leaves it uncertain by 5 to 20 meV per atom."], "values": {"volume_Å3_per_atom": 26.48, "density_g_per_cm3": 7.2, "formation_energy_eV_per_atom": 0.0, "band_gap_eV": 0.0, "magnetic_order": "none"}, "structure": {"cell": {"a": 3.296, "c": 4.876}, "sites": [["In", "2a", 0, 0, 0]], "relaxed_in": "PBE0", "starting_structure": "a measured one from the Crystallography Open Database", "before_relaxation": {"space_group": "I4/mmm", "cell": {"a": 3.251, "c": 4.947}, "sites": [["In", "2a", 0, 0, 0]]}}, "measured": ["Measured at an unlisted temperature: a = 3.251 Å and c = 4.947 Å (Moshopoulou et al., Acta Crystallographica B, 2006; COD 2100456). The relaxed volume is 1.3% larger."], "notes_on_the_results": {"notes": ["Relaxed In: space group I4/mmm, 1 atom in the primitive cell, 26.48 Å³ per atom, 7.20 g/cm³", "Neighbours: In has 12 In (4 at 3.30 and 8 at 3.37 Å) [cuboctahedron].", "Formation energy: 0.000 eV per atom, from tetragonal In (space group I4/mmm).", "Magnetism: no moments.", "r²SCAN had relaxed the crystal to 26.30 Å³ per atom.", "Band gap (PBE0): none, so it is a metal."]}, "run_times": {"this_calculation": ["r²SCAN single point, 3 runs (1 atom): from 1 s (12×12×12 k-mesh) to 3 s (20×20×20 k-mesh) on 4 vCPUs (AMD EPYC), summing to 6 s.", "r²SCAN relaxation, 3 runs (1 atom): from 14 s (15×15×15 k-mesh, 8 steps) to 54 s (3,456 k-points, 30 steps) on 4 vCPUs (AMD EPYC), summing to 92 s.", "PBE0 relaxation (1 atom, 12×12×12 k-mesh, 3 steps): 52 s on 16 vCPUs (AMD EPYC).", "Together these used 20 vCPU-minutes."]}}